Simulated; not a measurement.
{"formula": "Sc6NiSb2", "space_group": "P-62m", "property": "magnetic moments under pressure", "method": {"name": "r²SCAN, from cells of slightly less and more volume with the shape and atoms relaxed, at 0 K", "program": "dft", "known_error": "In our tests of r²SCAN on three strongly magnetic metals, the net moment's fall with pressure was within 12% of the measured one in two of them, but three times too small in YFe₂, and in 29 crystals whose d ln m/d ln V was 1 or more, another meta-GGA found no magnetic order in half, and typically differed by a factor of two in the rest."}, "notes": ["The values leave out spin–orbit coupling.", "The remaining notes are on the crystal's structure and ground state.", "r²SCAN can give a metal moments that are too large, or that the real one lacks, and can choose the wrong order."], "values": {"log_moment_slope_with_log_volume": 0.52, "hydrostatic_bulk_modulus_GPa": 78.3}, "structure": {"cell": {"a": 7.696, "c": 3.855}, "sites": [["Sc", "3f", 0.3977, 0, 0], ["Sc", "3g", 0.7641, 0, 0.5], ["Ni", "1a", 0, 0, 0], ["Sb", "2d", "1/3", "2/3", 0.5]], "relaxed_in": "r²SCAN", "starting_structure": "a calculated one from the Open Quantum Materials Database"}, "ground_state": {"method": "r²SCAN", "program": "dft", "energy_above_hull_meV_per_atom": 9, "magnetic_order": "ferromagnetic"}, "notes_on_the_results": {"notes": ["With 2% less and more volume (steps of 0.02 in ln V), and the shape and atoms relaxed, in the same magnetic order, the pressure changes by +1.63 and −1.50 GPa, which is a bulk modulus of 78.3 GPa. Each 1% of volume changes a by 0.29% and c by 0.42%.", "The integral of the spin density's size, which is 0.52 μB per atom, changes by −1.02% when squeezed and by +1.05% when stretched, so d ln m/d ln V is 0.52. The net moment changes by −0.034 and +0.036 μB per formula unit."]}, "run_times": {"this_property": ["r²SCAN relaxation in a fixed cell, 5 runs (9 atoms, 637 k-points, spin-polarised): from 26 s (2 steps) to 43 s (1 step) on 16 vCPUs, summing to 2.8 min."]}}